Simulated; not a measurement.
{"formula": "Hf4CN3", "space_group": "Pm-3m", "property": "electron–phonon coupling and superconductivity", "method": {"name": "Harmonic phonons and their coupling to the electrons by linear response in PBEsol, with spin–orbit coupling, and then the isotropic Eliashberg equations, with an assumed μ* of 0.13, the conventional value (arXiv:cond-mat/9604124), which we take at the phonons' root mean square energy", "program": "dft", "known_error": "In our tests on 11 heavy superconductors it gave 0.4 to 3.4 times the measured transition temperatures, and typically 0.8 times."}, "notes": ["The mesh of phonons stands for a supercell 14 Å wide. The electrons' smearing of 0.4 eV, with which the phonons were calculated, can hide a weak charge-density wave. For the sums over the Fermi surface, the phonons and their coupling were interpolated onto a much denser mesh.", "Our own script gets the gap at 0 K, which is Δ and not 2Δ, from the isotropic transition by Mitrović's fit, the coherence length from that gap, and the penetration depth from λ and the plasma energy, as means over directions for a crystal without defects.", "It's in PBEsol since we don't run r²SCAN's linear response with spin–orbit coupling."], "caution": "Some of these results are doubtful; see the notes after them.", "structure": {"cell": {"a": 4.554}, "sites": [["Hf", "1a", 0, 0, 0], ["Hf", "3c", 0, 0.5, 0.5], ["C", "1b", 0.5, 0.5, 0.5], ["N", "3d", 0.5, 0, 0]], "relaxed_in": "r²SCAN", "starting_structure": "a calculated one from the Alexandria database"}, "values": {"electron_phonon_coupling_lambda": 0.55, "lambda_by_the_element_that_moves": {"Hf": 0.34, "C": 0.05, "N": 0.16}, "three_lowest_branches_share_of_lambda_percent": 20, "most_strongly_coupled_share_of_the_zone_that_gives_half_of_lambda_percent": 43, "superconducting_temperature_K": 3.1, "superconducting_temperature_at_other_mu_star_K": {"0.10": 4.9, "0.16": 1.8}, "superconducting_temperature_anisotropic_K": 3.3, "superconducting_temperature_by_mcmillans_formula_K": 3.8, "superconducting_temperature_by_allen_and_dynes_formula_K": 3.9, "superconducting_gap_meV": 0.47, "gap_spread_percent": 44, "london_penetration_depth_nm": 33, "coherence_length_nm": 280, "sommerfeld_coefficient_with_phonon_enhancement_mJ_per_K2_per_mol_of_formula_units": 7.7, "states_of_both_spins_at_fermi_level_per_eV_per_atom": 0.26, "plasma_energy_eV": 7.4, "root_mean_square_fermi_speed_1e6_m_per_s": 0.96, "coupling_weighted_logarithmic_mean_phonon_energy_meV": 29, "coupling_weighted_root_mean_square_phonon_energy_meV": 43, "lambda_times_mean_square_phonon_energy_meV2": 1000, "phonon_energy_below_which_half_of_lambda_lies_meV": 21, "highest_phonon_energy_meV": 79}, "ground_state": {"method": "r²SCAN", "program": "dft", "energy_above_hull_meV_per_atom": 13, "magnetic_order": "none"}, "notes_on_the_results": {"notes": ["The values aren't for the structure given, but for the one to which it relaxes again in PBEsol without spin–orbit coupling, where its volume is 1.7% smaller.", "The anisotropic transition temperature is from equations that let the gap vary over the Fermi surface, and follow the density of states away from the Fermi level. At a quarter of that temperature, the middle 90% of the states at the Fermi level have gaps of 0.36 to 0.58 meV, a spread of 44% of their mean.", "With an eighth of the points on the mesh for the Fermi surface, λ comes out within 1%, and the transition within 0.1 K. The full mesh's density of states is within 3% of the converged one. The phonons' own mesh wasn't refined. The phonons were calculated directly at none of the wavevectors that would double the primitive cell, so an instability there could be missed. Correcting the interpolated phonons on a finer mesh of k-points moves λ by an estimated 16%, so it is rougher than usual."]}, "run_times": {"this_property": ["PBEsol single point, 2 runs (8 atoms): 4 s (5×5×5 k-mesh) and 7 s (11×11×11 k-mesh) on 4 vCPUs (AMD EPYC).", "PBEsol relaxation (8 atoms, 500 k-points, 5 steps): 7 s on 4 vCPUs (AMD EPYC).", "PBEsol+SOC DFPT electron–phonon coupling with its ground state, Boltzmann resistivity and Eliashberg equations (8 atoms, 6×6×6 k-mesh, 3×3×3 q-mesh, 18×18×18 fine k- and q-mesh): 11 min on 60 vCPUs (Intel Xeon).", "Together these used 11 vCPU-hours."]}}